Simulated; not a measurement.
{"fragment": "CHCC", "formula": "C3H", "face": "Rh(100)", "about": "Part of a network of reactions for the thermal atomic layer deposition of Rh on itself. The slab was cut from the crystal at rev-vdW-DF2's lattice (a = 3.811 Å), and is 7.6 Å thick, with its lowest 60% of atoms held. In rev-vdW-DF2 its surface energy is 14% above that of the lowest face that was tried, (111). In rev-vdW-DF2's tests of this slab with Cl, CO and an adatom, a finer k-mesh than the energies' moved an energy of adsorption by up to 0.01 eV (0.6%), a wider cell (where the site was the same) by 0.007 eV (0.4%), and more held layers by 0.02 eV (1.1%), where the percentages are of those energies' mean size.", "method": "Plane-wave PAW DFT. rev-vdW-DF2 made the structures and vibrations, from starts that learned potentials proposed, and r²SCAN+rVV10, optB88-vdW and RPBE are single points on those structures. optB88-vdW is close kin to rev-vdW-DF2, so their agreement shows little, and RPBE has no dispersion, so it binds large fragments too weakly. A star marks what is adsorbed. Each fragment is alone in its cell on a clean face, where a film that grows is crowded and rough. Energies are electronic, with no zero-point energy unless they say so. The slab is Rh80, with its lowest 48 atoms held, in a cell of 1.16 nm² by 22.5 Å, with a dipole correction. Its k-mesh is 2×2 shifted for structures and 3×3 for energies, which are extrapolated from a Gaussian smearing of 0.2 eV. Each energy had a search for lower electronic states. rev-vdW-DF2's also tested for a magnet, and the other methods have spin only where it found one. Free molecules and solids were relaxed in rev-vdW-DF2 too, in cells and meshes of their own, and each method has one cutoff for them and the slab. Atoms count as bonded within 1.22 times the sum of their covalent radii plus 0.1 Å, and hollows of different stacking aren't told apart. Wavenumbers are with the slab held still, so by the reduced mass the stretch of a bond to one of its atoms is too low, by up to about half where that atom is much the lighter.", "search": "The learned potential PET-MAD relaxed 112 starts, which were made by docking it at random sites. It then tried 64 changes to the lowest. Another learned potential relaxed 144 more starts. DFT relaxed 4 of the proposed structures.", "known_errors": ["Against 9 binding energies of H, O and small molecules on Ru, Rh and Ir, derived from measurements, the mean absolute error was 0.33 eV (29% of the mean size) in rev-vdW-DF2, 0.49 (43%) in r²SCAN+rVV10, 0.33 (29%) in optB88-vdW and 0.29 (25%) in RPBE. In rev-vdW-DF2, all of them were too strong. RPBE's error is mostly that of NH₃ and two alkanes, which it binds too weakly or not at all. In rev-vdW-DF2, 7 differences between them of over 0.2 eV (0.61 on average) were 25% off, and 100% had the right sign. So rev-vdW-DF2 missed our pass mark (0.2 eV and 25%, with differences under 50% off and 85% right in sign). Trends between faces are barely tested. No measured case had a halogen, a precursor or a large ligand, or was on Mo or a compound.", "A random 75 early fragments were searched again, about three times as hard and from another seed. In rev-vdW-DF2 that found a state over 0.1 eV lower (3% of a mean formation energy) in 6 of them, by at most 0.8 eV. The larger ones among them had had about 50 to 65 starts on PET-MAD, where later ones have 112."], "first_starts_that_became_something_else_on_PET-MAD": {"CCC* + H*": 3}, "formation_energy_eV": {"reaction": "3 CH4(g) → CHCC* + 5.5 H2(g)", "rev-vdW-DF2": 3.79, "r²SCAN+rVV10": 4.03, "optB88-vdW": 3.95, "RPBE": 4.89, "range": "1.10 eV, 26% of their mean size (0.24 eV without RPBE)", "signs": "agree"}, "in_rev-vdW-DF2": {"bonded": "C to 4 Rh; C to 2 Rh (×2)", "bonds_to_the_slab_Å": {"C1–Rh(s)": [2.15, 2.15, 2.19, 2.2], "C2–Rh(s)": [2.05, 2.05], "C3–Rh(s)": [2.19, 2.19]}, "own_bonds_Å": {"C1–C2": 1.39, "C2–C3": 1.43, "C3–H4": 1.1}, "bader_charge_e": -0.7, "bader_charges_e": {"C1": -0.28, "C2": -0.36, "C3": -0.16, "H4": 0.09}, "work_function_eV": {"clean": 5.37, "with_it": 5.21}, "d_band_centre_of_the_bonded_atoms_when_clean_eV": -1.69, "largest_move_of_a_slab_atom_Å": 0.15, "wavenumbers_cm-1": "169 252 348 350 380 428 463 655 838 1003 1374 2960", "poses_and_their_eV_above_it_on_the_structures_mesh": [["C to 4 Rh; C to 2 Rh (×2)", 0.0], ["C to 2 Rh (×3)", 0.0], ["C to 4 Rh; C to 2 Rh (×2)", 0.06]], "structure_Å": "C1 0.00 0.00 1.01; C2 0.00 -1.33 1.39; C3 0.00 -2.76 1.45; H4 0.00 -3.23 2.45; Rh(s) 1.50 -1.24 0.00; Rh(s) 1.33 1.42 0.10; Rh(s) -1.50 -1.24 0.00; Rh(s) -1.34 1.42 0.10; Rh(s) 1.31 -3.89 0.11; Rh(s) -1.31 -3.88 0.11"}, "run_times": ["a search for a fragment's poses with the learned potential PET-MAD (84 atoms): 528 s on 16 vCPUs (AMD EPYC).", "relaxations with a learned potential, and not DFT (84 atoms): 16 s on one shared H100.", "rev-vdW-DF2 relaxation of a slab, 5 runs (80 to 84 atoms): 67 to 265 s each on 16 vCPUs (AMD EPYC, Intel Xeon).", "rev-vdW-DF2 single point on a slab, with a search for lower electronic states, 4 runs (80 to 84 atoms): 26 to 592 s each on 16 vCPUs (AMD EPYC, Intel Xeon).", "r²SCAN+rVV10 single point on a slab, with a search for lower electronic states, 2 runs (80 to 84 atoms): 248 to 309 s each on 16 vCPUs (Intel Xeon).", "optB88-vdW single point on a slab, with a search for lower electronic states, 2 runs (80 to 84 atoms): 98 s each on 16 vCPUs (Intel Xeon).", "RPBE single point on a slab, with a search for lower electronic states, 2 runs (80 to 84 atoms): 41 to 124 s each on 16 vCPUs (Intel Xeon).", "rev-vdW-DF2 force constants of an adsorbate by finite differences in the DFT code (84 atoms): 488 s on 16 vCPUs (AMD EPYC)."]}